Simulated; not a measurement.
{"material": "P-3m1 Ca(OH)₂(0001) on Fm-3m Cu(100)", "what": "A dielectric film's permittivity, and the inverse capacitance of its ideal interface, calculated in r²SCAN+rVV10", "check_against_measurements": "The interface capacitance from this method failed its check against measurements, so it is only an ideal, abrupt interface's and shouldn't be taken for a real device's. On six measured capacitors it did worse than guessing, being about 60 m²/F too low for two of amorphous Al₂O₃, for which sapphire stood in, and from 7 too low to 9 too high for the others. The permittivities were far better than guessing, but also missed the bars that were set beforehand: the static one through a few crystals with soft modes, and the electronic one narrowly.", "cell": {"method": "Both lattices are from r²SCAN+rVV10 in VASP, and the electrode is strained to fit the film. This is the pair's smallest fit, whose faces needn't be those that would grow. The learned potential PET-MAD, with D3's dispersion, relaxed 32 placings and chose the endings and how the two lie. r²SCAN+rVV10 in our DFT code then relaxed the stack to 0.01 eV/Å, within any symmetry that it nearly had, and with the electrode's last 3 Å held where that potential left it. The DFT runs have no spin. It wasn't searched for unstable modes, and nothing tests whether the two would react.", "film": {"bulk_lattice_lengths_A": [3.573, 3.573, 4.729], "atoms": 75, "thickness_between_outer_atoms_A": 23.2, "plane_at_the_interface_before_relaxing": "3 H"}, "electrode": {"bulk_lattice_lengths_A": [3.569, 3.569, 3.569], "atoms": 30, "thickness_between_outer_atoms_A": 8.6, "plane_at_the_interface_before_relaxing": "5 Cu", "strain_in_the_plane": "+4.0% and +0.1%"}, "shortest_distance_across": "2.16 Å, from the electrode's Cu to the film's H"}, "definitions": "The permittivity is along the film's normal. For a film of thickness t, 1/C per area is t/(ε ε₀) plus this one interface's inverse capacitance, and a capacitor's other interface adds its own. t counts from where the film would begin if all its atoms had the density of its middle, and each Å by which that plane is moved into the film adds 11.29/ε m²/F. A negative value only means that the film acts thinner than t. The added oxide thickness is the same quantity in Å of SiO₂. The electrode's imperfect screening is included. A small part of that, the Fermi level's rise within its bands, was worked out from its levels outside the program. Here t counts from 1.28 Å above the electrode's highest atom. Our DFT code's own output counts t from the input's dielectric_boundary, midway between the two sides, and lacks that small part, so it prints another value.", "with_relaxed_ions": {"method": "r²SCAN+rVV10, on 8×3 k-points with 0.15 eV of Gaussian smearing. A charged sheet over the film draws in 3×10¹² electrons per cm², and the values come from a straight line through the potential's change in the film. The ions relax in its field, at 0 K, with the film free along its normal and in shear but clamped in its plane. Constant forces cancel those that the first relaxation left.", "program": "Our DFT code (PAW, 500 eV)", "known_error": "The permittivity was a median of 4% from measurements at room temperature, on 39 crystals, but four of the five measured above 30 came out 18 to 110% too high. The inverse capacitance failed its check, and in trials on about 40 stacks a thicker film, a tighter relaxation or an electrode's finer k-mesh moved it by up to 0.8 m²/F, but for one that then fell into another structure.", "warnings": ["Some of these results are doubtful; see the notes after them."], "errors_from_the_lines_bend_and_any_leak_alone": {"permittivity": 0.08, "inverse_capacitance_m2_per_F": 0.6}, "static_permittivity": 4.32, "inverse_interface_capacitance_m2_per_F": -14.2, "added_oxide_thickness_A": -4.9, "notes_on_the_results": {"warnings": ["The gate stack's results may be inaccurate because the permittivity varies by 1.8% near the middle of the film. Use a thicker film of one material.", "Relaxing the ions changes the inverse capacitance by 14 m²/F. So large a step can come from a soft shift of the whole film, which depends on this cell's own bonding."]}}, "with_frozen_ions": {"method": "r²SCAN+rVV10, on 8×3 k-points with 0.15 eV of Gaussian smearing. A charged sheet over the film draws in 3×10¹² electrons per cm², and the values come from a straight line through the potential's change in the film. The ions are frozen.", "program": "Our DFT code (PAW, 500 eV)", "known_error": "The permittivity was 5% too high on average, against 36 measured crystals. This inverse capacitance wasn't compared with measurements. A k-mesh twice as fine moved it by up to 0.3 m²/F on ten electrodes. VASP repeated it within 0.5 on five of the six stacks that had a value in both codes.", "errors_from_the_lines_bend_and_any_leak_alone": {"permittivity": 0.004, "inverse_capacitance_m2_per_F": 0.1}, "electronic_permittivity": 2.49, "inverse_interface_capacitance_m2_per_F": -0.4, "added_oxide_thickness_A": -0.1}, "bulk_crystal": {"method": "The dielectric response of the film's bulk crystal in r²SCAN+rVV10, along the film's normal, at 0 K and in a fixed cell", "program": "our DFT code", "known_error": "Against measurements, the electronic value was 5% too high on average (41 crystals). The static one was a median of 5% off (43), but up to 60% too high where a mode is soft, and over three times too high in rutile.", "warnings": ["Some of these results are doubtful; see the notes after them."], "pressure_at_this_lattice_GPa": 0.1, "static_permittivity": 4.34, "electronic_permittivity": 2.49, "notes_on_the_results": {"warnings": ["The static dielectric tensor may be off by 0.2% because a polar mode is soft. Rerun with .accuracy('high') and without any SCF tolerance, then compare the two tensors."]}}, "structure": {"about": "As relaxed above. The first 75 atoms are the film's.", "cell_in_the_plane_A": [[3.573, 0.0], [-1.786, 9.282]], "symbols": "H O Ca O H H O Ca O H H O Ca O H H O Ca O H H O Ca O H H O Ca O H H O Ca O H H O Ca O H H O Ca O H H O Ca O H H O Ca O H H O Ca O H H O Ca O H H O Ca O H H O Ca O H Cu Cu Cu Cu Cu Cu Cu Cu Cu Cu Cu Cu Cu Cu Cu Cu Cu Cu Cu Cu Cu Cu Cu Cu Cu Cu Cu Cu Cu Cu", "positions_A": "1.75 1.06 39.37; 1.75 1.06 38.42; -1.82 9.31 37.28; -0.03 2.09 36.14; -0.03 2.09 35.17; 1.76 1.06 34.62; 1.76 1.06 33.66; -0.03 0.03 32.52; -0.03 2.09 31.37; -0.03 2.09 30.41; 1.76 1.06 29.86; 1.76 1.06 28.90; -0.03 0.03 27.75; -0.03 2.09 26.62; -0.03 2.10 25.66; 1.76 1.03 25.11; 1.76 1.05 24.15; -0.02 0.03 22.99; -0.03 2.11 21.91; 0.00 2.19 20.95; 1.80 1.07 20.49; 1.79 1.12 19.52; 0.00 0.09 18.38; 0.00 2.17 17.32; 0.00 2.20 16.35; -0.03 4.15 39.37; -0.03 4.15 38.41; 1.75 3.12 37.28; 1.75 5.19 36.14; 1.75 5.19 35.17; -0.03 4.15 34.62; -0.03 4.15 33.66; 1.76 3.12 32.52; 1.76 5.19 31.37; 1.76 5.19 30.41; -0.03 4.16 29.86; -0.03 4.16 28.90; 1.76 3.12 27.76; 1.76 5.19 26.61; 1.75 5.19 25.65; -0.04 4.21 25.12; -0.03 4.19 24.15; 1.76 3.13 23.04; 1.79 5.18 21.80; 1.44 5.02 20.91; -0.33 4.56 20.30; 0.03 4.36 19.43; 1.79 3.19 18.42; 1.78 5.12 16.96; 1.78 4.51 16.20; 1.75 7.25 39.37; 1.75 7.25 38.41; -0.03 6.22 37.28; -0.03 8.28 36.14; -0.03 8.28 35.17; 1.76 7.25 34.62; 1.76 7.25 33.66; -0.03 6.22 32.52; -0.03 8.28 31.37; -0.03 8.28 30.41; 1.76 7.25 29.86; 1.76 7.25 28.90; -0.03 6.22 27.76; -0.03 8.28 26.61; -0.03 8.27 25.65; 1.76 7.22 25.08; 1.76 7.23 24.12; -0.03 6.22 22.97; -0.02 8.29 21.85; -0.01 8.23 20.89; 1.82 6.94 20.12; 1.79 7.20 19.19; 0.00 6.28 17.94; 0.00 8.46 17.08; 1.79 -0.18 16.35; 0.00 2.23 6.00; 1.79 2.23 7.67; 0.00 2.23 9.40; 1.79 2.23 11.11; 0.00 2.23 12.81; 1.79 2.23 14.47; 0.00 5.94 6.00; 1.79 5.94 7.67; 0.00 5.95 9.39; 1.79 5.95 11.12; 0.00 5.96 12.88; 1.79 5.96 14.59; 1.78 4.09 6.00; 0.00 4.09 7.67; 1.79 4.09 9.39; 0.00 4.11 11.12; 1.79 4.11 12.83; 0.00 4.05 14.47; 1.79 0.37 6.00; 0.00 0.38 7.67; 1.79 0.37 9.39; 0.00 0.36 11.11; 1.79 0.35 12.83; 0.00 0.40 14.48; 1.79 7.80 6.00; 0.00 7.80 7.67; 1.79 7.80 9.39; 0.00 7.79 11.12; 1.79 7.78 12.87; 0.00 7.81 14.58"}, "run_times": ["structure search with the learned potential PET-MAD and D3 (105 atoms): 199 s on 16 vCPUs (Intel Xeon).", "r²SCAN+rVV10 relaxation of the stack in our DFT code (105 atoms): 658 s on 16 vCPUs (AMD EPYC).", "r²SCAN+rVV10 gating of the stack with frozen ions in our DFT code (105 atoms): 673 s on 16 vCPUs (AMD EPYC).", "r²SCAN+rVV10 gating of the stack with relaxed ions in our DFT code (105 atoms): 1,646 s on 32 vCPUs (AMD EPYC).", "r²SCAN+rVV10 dielectric response of the bulk crystal in our DFT code (5 atoms): 19 s on 16 vCPUs (AMD EPYC)."]}